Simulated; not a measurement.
{"formula": "Li2YScSe4", "space_group": "P2/m", "property": "refractive index and optical absorption", "method": {"name": "r²SCAN by independent particles, moved to HSE06's gap, without excitons, local fields, phonons or spin–orbit coupling", "program": "dft", "known_error": "In our tests on 54 crystals with direct gaps over 1.2 eV, it missed the refractive index measured below the gap by 3% on average, while Abbe numbers were about a quarter too high, and absorption near the edge was often only half the measured."}, "notes": ["The onsets share the error of HSE06's gap. In our tests on 150 semiconductors to which it gave 1 to 4 eV, HSE06 missed the measured gap by 0.3 eV on average, and was up to about 1 eV too narrow in ionic ones.", "The remaining notes are on the crystal's structure and ground state.", "The gap in r²SCAN is typically 20 to 30% too narrow, by our tests."], "caution": "Some of these results are doubtful; see the notes after them.", "structure": {"cell": {"a": 6.841, "b": 3.963, "c": 6.867, "beta": 109.51}, "sites": [["Li", "1a", 0, 0, 0], ["Li", "1f", 0, 0.5, 0.5], ["Y", "1e", 0.5, 0.5, 0], ["Sc", "1g", 0.5, 0, 0.5], ["Se", "2m", 0.2506, 0, 0.7391], ["Se", "2n", 0.2568, 0.5, 0.263]], "relaxed_in": "r²SCAN", "starting_structure": "a calculated one from the Alexandria database"}, "values": {"refractive_index_at_long_wavelengths": 2.54, "electronic_permittivity": 6.43, "refractive_index_at_589_nm": 2.75, "refractive_index_at_589_nm_by_polarisation": {"perpendicular to the bc plane": 2.61, "along c": 2.82, "along b": 2.82}, "birefringence_at_long_wavelengths": 0.136, "birefringence_at_589_nm": 0.209, "abbe_number": null, "onset_of_direct_absorption_at_1_per_μm_eV": 3.08, "onset_above_band_gap_eV": 0.89, "onset_of_direct_absorption_at_10_per_μm_eV": 3.26, "direct_absorption_at_589_nm_per_μm": 0, "efficiency_of_an_ideal_solar_cell_0.5_μm_thick_by_direct_absorption_percent": 5.7}, "ground_state": {"method": "r²SCAN", "program": "dft", "energy_above_hull_meV_per_atom": 10, "magnetic_order": "none"}, "notes_on_the_results": {"notes": ["Every transition is moved up by 0.50 eV, which makes the least direct gap 2.23 eV, as in HSE06. The band gap in HSE06 is 2.20 eV, and without phonons nothing is absorbed between the two.", "The transition across r²SCAN's least direct gap, at Γ, is weak: its Kane energy 2|p|²/m is 0.05 eV, as a mean over polarisations. That is summed over the 3 transitions within about 0.03 eV of the lowest. The first transition at that point whose mean Kane energy is 1 eV or more lies 0.88 eV higher.", "Direct absorption that is under 1 per μm, but can still matter in a thick piece, begins at the least direct gap of 2.23 eV.", "Some polarisation reaches 1 per μm at 2.72 eV, and at 3.20 eV all of them do, a spread of 0.48 eV. The first polarisation lies along b and the last nearly perpendicular to the bc plane, 90° apart.", "Up to 9 eV, the mean ε₂, smoothed by 0.1 eV, has peaks of 12 at 3.6 eV, 7.8 at 5.2 eV and 7.7 at 6.6 eV.", "The mean index rises by 0.2163 from 656 to 486 nm, for an Abbe number of 8.1, which doesn't count, since the crystal absorbs at or near those wavelengths.", "Sunlight (AM1.5G) offers 10.7 mA/cm² above the band gap of 2.20 eV, of which a film 500 nm thick on a mirror, with no reflection at its front, absorbs 3.3. With only the radiative loss of a perfect absorber with that gap, a film's efficiency would be 5.7%.", "Spin–orbit coupling, which is left out, narrows the least direct gap by 0.15 eV, and may move the onsets by as much. The absorption at 589 nm could then be much stronger."]}, "run_times": {"this_property": ["HSE06 single point with band energies (8 atoms, 54 k-points, bands at 6 k-points): 11 s on 16 vCPUs (Intel Xeon).", "r²SCAN single point with independent-particle optics (8 atoms, 96 k-points, 24-point k-mesh for the optics, 90 bands, k·p interpolation between the k-points): 36 s on 4 vCPUs (AMD EPYC).", "r²SCAN single point with independent-particle optics (8 atoms, 96 k-points, 1 k-point for the optics, 24 empty bands): 10 s on 4 vCPUs (AMD EPYC).", "Together these used 6.0 vCPU-minutes."]}}